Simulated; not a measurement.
{"formula": "Mg7Bi3N2", "space_group": "Cmmm", "property": "Bader charges", "method": {"name": "r²SCAN+rVV10, with Bader's analysis of the density", "program": "our DFT code", "known_error": "In our tests on over 100 crystals, our DFT code's and VASP's mean charges of an element differed by 0.01 e in the median, and by about 0.3 e at most, in perchlorates, where our DFT code's match a calculation with all the electrons."}, "notes": ["Sites are numbered by element in the order of the structure's list, and are given only where an element's atoms differ by 0.05 e or more.", "A Bader charge is not an oxidation state: in a salt it's usually smaller, and in an alloy it also counts how the atoms share the space.", "Our own script averages the atoms' charges, and gives any maximum of the density on a bond between two like atoms of a non-metal or metalloid to those atoms.", "Electrons between the atoms, as in an electride, count as an atom's unless the density has a maximum there.", "The values leave out spin–orbit coupling."], "values": {"mean_charges_e": {"Mg": 1.63, "Bi": -2.08, "N": -2.57}, "charges_of_unlike_sites_e": {"Mg1": 1.65, "Mg2": 1.59, "Mg3": 1.64, "Mg4": 1.64, "Bi1": -2.4, "Bi2": -1.92}, "mean_basin_volumes_Å3": {"Mg": 6.4, "Bi": 48.8, "N": 20.8}}, "structure": {"cell": {"a": 4.321, "b": 24.914, "c": 4.322}, "sites": [["Mg", "2a", 0, 0, 0], ["Mg", "4i", 0, 0.1736, 0], ["Mg", "4i", 0, 0.4107, 0], ["Mg", "4j", 0, 0.09, 0.5], ["Bi", "2c", 0.5, 0, 0.5], ["Bi", "4j", 0, 0.3126, 0.5], ["N", "4i", 0, 0.0877, 0]], "relaxed_in": "r²SCAN+rVV10", "starting_structure": "a calculated one from the Alexandria database"}, "ground_state": {"method": "r²SCAN+rVV10", "program": "our DFT code", "energy_above_hull_meV_per_atom": 82, "magnetic_order": "none"}, "notes_on_the_results": {"notes": ["The remaining notes are on the crystal's structure and ground state.", "Spin–orbit coupling takes the ground state's density of states at the Fermi level from 0.31 to 0.23 per eV per atom."]}, "run_times": {"this_property": ["Our DFT code, r²SCAN+rVV10 single point with Bader charges (12 atoms, 480 k-points): 21 s on 16 vCPUs (AMD EPYC)."]}}